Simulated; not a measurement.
{"formula": "Np3Te4", "space_group": "I-43d", "property": "plasma frequency and Fermi velocity", "method": {"name": "r²SCAN+rVV10", "program": "The DFT code and BoltzTraP2 26.3.1", "known_error": "In our tests on 28 metals, its plasma frequencies missed the measured ones by 13% in the median and were mostly too high, most of all in the magnets Fe and FeSn, at 1.7 and 2.6 times the measured."}, "notes": ["BoltzTraP2 interpolated the bands from 417 irreducible k-points. The sums over the Fermi surface are at 300 K, without spin–orbit coupling, averaged over magnetic domains. The plasma frequency is Drude's, unscreened. All electrons are taken to have one mean free path λ, which isn't calculated. Correlations that make electrons heavier are left out.", "In reality an actinide's 5f bands are much changed by spin–orbit coupling and by correlation, which are left out, so these figures are only a rough guide wherever those bands reach the Fermi level.", "These are the figures of the magnetic order that is given, and can change much with that order.", "The remaining notes are on the crystal's structure and ground state.", "A partly filled 5f shell has several states in r²SCAN, and a calculation can end in one that is up to 0.1 eV per atom above the lowest, with another gap and another ranking of the magnetic orders. In our tests, r²SCAN's volumes for metals with moments on uranium, plutonium or americium ran from 6% too small to 15% too large.", "The ground state's moments on neptunium are the spins alone, without the orbital moments that spin–orbit coupling brings. The real moments on neptunium, and their order, may be quite different, and in many such metals they vanish.", "DFT can miss strong correlation in the 5f bands of neptunium, so the real states at the Fermi level may be quite different.", "r²SCAN+rVV10 can give a metal moments that are too large, or that the real one lacks, and can choose the wrong order."], "caution": "The crystal's structure or ground state is in some doubt; see the notes after the results.", "structure": {"cell": {"a": 9.446}, "sites": [["Np", "12a", 0.375, 0, 0.25], ["Te", "16c", 0.0749, 0.0749, 0.0749]], "relaxed_in": "r²SCAN+rVV10", "starting_structure": "a measured one from the Crystallography Open Database"}, "values": {"plasma_frequency_eV": 1.26, "rms_fermi_velocity_1e5_m_per_s": 1.8, "resistivity_times_mean_free_path_1e-16_ohm_m2": 59.3, "spin_polarisation_of_current_percent": 100}, "ground_state": {"method": "r²SCAN+rVV10", "program": "dft", "energy_above_hull_meV_per_atom": 0, "magnetic_order": "ferromagnetic"}, "notes_on_the_results": {"notes": ["The mean plasma frequency is 1.26 eV for the majority spin and 0.04 eV for the minority spin, which add in squares. In these sums the two spins have 0.56 and 0.00 states per eV and atom. With one relaxation time, the current's spin polarisation is 100%, in favour of the majority spin.", "The remaining notes are on the crystal's structure and ground state.", "A distortion to a lower symmetry strains the crystal by up to 0.3% and shifts atoms by up to 0.03 Å, which is averaged out in the structure that is given."]}, "run_times": {"this_property": ["r²SCAN+rVV10 single point with band energies, 8 runs (14 atoms, 6×6×6 k-mesh, spin-polarised): from 14 min (bands at 32 k-points) to 30 min (bands at 320 k-points) on 16 vCPUs (AMD EPYC), summing to 2.9 h.", "BoltzTraP2, band interpolation and Boltzmann transport, 4 runs (14 atoms, 19 bands): from 3 s (172 irreducible k-points) to 4 s (417 irreducible k-points) on 4 vCPUs, summing to 15 s.", "Together these used 46 vCPU-hours."]}}